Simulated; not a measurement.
{"formula": "Y3Pt5", "space_group": "Cmmm", "property": "relaxed structure and formation energy", "method": {"name": "r²SCAN", "program": "our DFT code", "known_error": "On alloys and other crystals with few anions or none in our tests, it missed measured formation enthalpies by 0.05 eV per atom and volumes by 1.5% on average. Its competing phases and elements may have used any of our builds. Put on one zero, their energies agreed within 0.13 meV per atom in nine of ten, but about one magnetic run in fifty ended in another state."}, "notes": ["A learned potential took the relaxation's first steps, and DFT finished it. No distortion of lower symmetry was looked for, except any that an order of spins or orbitals brings, so the crystal may be unstable against one.", "The values with spin–orbit coupling rest on a further run, with no atom moved. All the others leave it out. In our tests on six compounds, our DFT code and VASP differed by 0.01 eV per atom on average in the coupling's effect on the formation energy.", "The hull is built from a list of measured and predicted phases of these elements, in the same method. Most of those were relaxed by a learned potential and then loosely by DFT, which in a few left the potential's cell as it was.", "In our tests the cohesive energies of 22 transition metals missed by 0.4 eV per atom on average, and a compound carries its elements' errors in proportion.", "The states at the Fermi level are averaged over about 0.1 eV.", "A label such as Y1 counts that element's sites, in the structure's order.", "The formation energy is relative to hcp Y (ferromagnetic in r²SCAN, unlike the real metal; the moments lower that metal by about 40 meV per Y atom) and fcc Pt."], "structure": {"cell": {"a": 7.258, "b": 8.922, "c": 4.801}, "sites": [["Y", "2a", 0, 0, 0], ["Y", "4j", 0, 0.2946, 0.5], ["Pt", "2b", 0.5, 0, 0], ["Pt", "4e", 0.25, 0.25, 0], ["Pt", "4h", 0.2028, 0, 0.5]], "relaxed_in": "r²SCAN", "before_relaxation": {"source": "a calculated one from the Alexandria database", "space_group": "Cmmm", "cell": {"a": 7.277, "b": 9.031, "c": 4.826}, "sites": [["Y", "2a", 0, 0, 0], ["Y", "4j", 0, 0.2937, 0.5], ["Pt", "2b", 0.5, 0, 0], ["Pt", "4e", 0.25, 0.25, 0], ["Pt", "4h", 0.2041, 0, 0.5]]}}, "values": {"formation_energy_eV_per_atom": -1.144, "energy_above_hull_meV_per_atom": 107, "cohesive_energy_eV_per_atom": 6.24, "band_gap_eV": 0.0, "states_at_fermi_level_per_eV_per_atom": 0.31, "unenhanced_sommerfeld_coefficient_mJ_per_K2_per_mol_of_atoms": 0.72, "density_g_per_cm3": 13.27, "volume_Å3_per_atom": 19.43, "magnetic_order": "none", "formation_energy_with_spin_orbit_eV_per_atom": -1.088, "band_gap_with_spin_orbit_eV": 0.0, "states_at_fermi_level_with_spin_orbit_per_eV_per_atom": 0.33, "dimensions_of_bonding": 3, "is_polar": false, "nearest_neighbours_Å": {"Y–Pt": 2.82, "Pt–Pt": 2.88}, "neighbours": {"Y1": "8 Pt (4 at 2.82 and 4 at 2.88 Å) and 4 Y at 3.56 Å", "Y2": "10 Pt at 2.83 to 3.04 Å and 5 Y (2 at 3.56, 1 at 3.66 and 2 at 3.72 Å)", "Pt1": "8 Pt (4 at 2.88 and 4 at 3.23 Å) and 4 Y at 3.02 Å", "Pt2": "6 Y (2 at 2.88 and 4 at 3.04 Å) and 6 Pt (2 at 2.88 and 4 at 3.29 Å)", "Pt3": "6 Y (2 at 2.82, 2 at 2.83 and 2 at 3.01 Å) and 7 Pt (1 at 2.94, 2 at 3.23 and 4 at 3.29 Å)"}, "lowest_mixture_of_other_formulas": [{"formula": "YPt2", "space_group": "Cmcm", "share_of_atoms": 0.562, "formation_energy_eV_per_atom": -1.216, "structure_is_from": "our own calculations"}, {"formula": "Y3Pt4", "space_group": "R-3", "share_of_atoms": 0.438, "formation_energy_eV_per_atom": -1.296, "structure_is_by_analogy": true}], "energy_above_that_mixture_meV_per_atom": 107}, "notes_on_the_results": {"notes": ["Another structure of this formula, one from Alexandria in space group Cmcm, lies 98 meV per atom below the crystal. That structure has a formation energy of −1.242 eV per atom and 19.7 Å³ per atom, and is listed with 16 atoms in its primitive cell. On its own mesh of k-points, that structure's gap is zero in r²SCAN.", "The YPt₂ in the mixture lies 45 meV per atom below a measured form, which is in space group Fd-3m (COD 2310882).", "No lower state came from starting with parallel spins."]}, "run_times": {"relaxation_and_ground_state": ["The learned potential PET-MAD, first guess at the structure, which DFT may not use (8 atoms): 18 s on 4 vCPUs (AMD EPYC).", "Our DFT code, r²SCAN single point, 5 runs (8 atoms): from 13 s (200 k-points, light settings) to 32 s (588 k-points) on 4 vCPUs (Intel Xeon), summing to 1.7 min.", "Our DFT code, r²SCAN relaxation (8 atoms, 250 k-points, 5 steps): 39 s on 16 vCPUs (Intel Xeon).", "Our DFT code, r²SCAN single point with band energies (8 atoms, 288 k-points, bands at 247 k-points): 16 s on 16 vCPUs (Intel Xeon).", "Our DFT code, r²SCAN single point with density of states (8 atoms, 128 k-points, 1,024-point k-mesh for the density of states): 15 s on 4 vCPUs (Intel Xeon).", "Our DFT code, r²SCAN+SOC single point with density of states (8 atoms, 128 k-points, 1,024-point k-mesh for the density of states): 44 s on 16 vCPUs (Intel Xeon).", "Together these used 35 vCPU-minutes."]}}